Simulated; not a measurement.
{"formula": "KEuZnTe3", "space_group": "Cmcm", "property": "band gap", "method": {"name": "HSE06, without phonons or spin–orbit coupling", "program": "dft", "known_error": "In our tests HSE06 left no gap in two magnets that are measured to have one of about 1 eV or more."}, "notes": ["The calculation keeps the crystal's symmetry, so it could miss a gap that needs orbitals or charges to order, or atoms to pair.", "The remaining notes are on the crystal's structure and ground state.", "r²SCAN puts Eu's filled 4f levels too high, which narrows the gap of a compound of divalent Eu or closes it, and its volume can be 5% too small."], "caution": "The crystal's structure or ground state is in some doubt; see the notes after the results.", "values": {"band_gap_eV": 0.0}, "structure": {"cell": {"a": 4.394, "b": 15.283, "c": 11.976}, "sites": [["K", "4c", 0, 0.2541, 0.25], ["Eu", "4a", 0, 0, 0], ["Zn", "4c", 0, 0.5404, 0.25], ["Te", "4c", 0, 0.9336, 0.25], ["Te", "8f", 0, 0.3624, 0.5679]], "relaxed_in": "r²SCAN+rVV10", "starting_structure": "a guess, made by putting other elements into a structure that a learned potential had relaxed, and scaling its cell"}, "ground_state": {"method": "r²SCAN+rVV10", "program": "dft", "energy_above_hull_meV_per_atom": 44, "band_gap_eV": 0.0, "band_gap_with_spin_orbit_eV": 0.0, "magnetic_order": "antiferromagnetic"}, "notes_on_the_results": {"notes": ["The remaining notes are on the crystal's structure and ground state.", "r²SCAN+rVV10 can choose the wrong magnetic order in a metal."]}, "run_times": {"this_property": ["HSE06 single point with band energies, 2 runs (24 atoms, 10 k-points, bands at 9 k-points, spin-polarised): 1.7 to 2.0 min each on 32 vCPUs (Intel Xeon).", "PBEsol+U single point, 2 runs (24 atoms, 4 k-points, spin-polarised): 21 s each on 4 vCPUs (Intel Xeon).", "PBEsol+U search for the lowest filling of the orbitals (24 atoms, 4 k-points, spin-polarised, light settings): 6.2 min on 4 vCPUs (Intel Xeon).", "Together these used 2.5 vCPU-hours."]}}